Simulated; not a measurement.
{"formula": "Ga7AlAs8", "space_group": "F-43m", "property": "a dopant's or impurity's charge states, levels and formation energy", "of": {"defect": "Cl on As's site", "site": ["As", "16e", 0.875, 0.875, 0.875]}, "series": ["Guests on As's site in Ga7AlAs8 (F-43m)", "Cl on As's site in different crystals"], "results": {"r²SCAN": {"method": {"name": "r²SCAN supercell at one k-point, searched from several starting structures in PBEsol, corrected for its size, and set against HSE06's band edges, with the energies of the states that are stable or nearly so from a larger supercell of 128 atoms at four k-points", "program": "VASP 6.6.1 for the supercells and the alignment of the band edges, and our DFT code for the host's permittivities, gap in HSE06 and competing phases, with our own scripts for the search, the relaxations and the size correction", "known_error": "As it's run here, against 16 measured levels of s and p elements on a site (12 in Si or Ge), this method was 0.09 eV off on average, or 7% of the gap (34% at worst), where guessing mid-gap is 31% off. That passed our mark. It gave no value for 2 more. The tests of the method as it's run here weren't blind: the calculation, and our rules for which values count, were refined after results on those cases had been seen, though nothing was fitted to them. Formation energies were checked only for 8 interstitial 3d metals in Si, and were 0.43 eV (16%) from measured ones on average, and mostly too low.", "formation_energies": "They are VASP's, all lowered by 0.06 eV, which is our DFT code's difference from it on single points at a charge of +2, each with its own elements. That is because VASP's PAW files here are lighter."}, "values": {"host_band_gap_in_HSE06_eV": 1.48, "stable_charges": [2, 0], "further_charges_may_be_stable": true, "transition_levels": [{"charges": "+2/0", "above_valence_band_eV": 1.09, "below_conduction_band_eV": 0.39}], "formation_energy_with_fermi_level_at_valence_band_top_eV": {"+2": 0.72, "0": 2.9}, "formation_energy_with_fermi_level_in_mid_gap_eV": 2.21, "growth_for_these_energies": {"favours_the_defect": "most", "chemical_potentials_from_elements_at_0_K_eV": {"Cl": -2.26, "As": -0.9}, "in_equilibrium_with": ["elemental Ga", "solid GaAs from the Materials Project", "solid AlAs from the Materials Project", "solid AlCl₃ from the Materials Project"]}}, "bader_charges": {"method": "Bader's partition of r²SCAN's density in our DFT code, on VASP's structures and spins, in units of e. They are usually much smaller than formal charges.", "by_the_cell's_charge": {"+2": {"guest": -0.67, "atom_that_it_replaces": -0.77, "nearest_neighbours": [{"element": "Ga", "count": 4, "mean_charge": 0.84, "in_the_perfect_crystal": 0.77}]}, "0": {"guest": -0.7, "atom_that_it_replaces": -0.77, "nearest_neighbours": [{"element": "Ga", "count": 2, "mean_charge": 0.87, "in_the_perfect_crystal": 0.77}]}}}, "second_code": {"method": "Our DFT code repeated the stable states in r²SCAN as single points on VASP's structures and spins, with its own PAW files and its own energies of the elements. It then searched each for a lower electronic state, with the spin free and the atoms held. The structures, the band edges, any change in a larger supercell and any hydrogen-like estimate are taken from the first calculation, so those aren't checked.", "levels_above_valence_band": {"(+2/0)": {"VASP_eV": 1.09, "dft_eV": 1.1, "difference_as_percent_of_the_gap": 0.5}}, "formation_energy_from_the_elements_in_mid_gap": {"VASP_eV": 0.91, "dft_eV": 0.85, "difference_as_percent": -6.3}, "search_by_charge": {"+2": "It found no state more than 0.05 eV lower.", "0": "It found no state more than 0.05 eV lower."}}}, "HSE06": {"method": {"name": "HSE06 supercell at one k-point, with the atoms relaxed from where r²SCAN left them after a search in PBEsol, and corrected for its size, with r²SCAN's changes of energy in a larger supercell of 128 atoms at four k-points", "program": "Our DFT code, after the semilocal runs in VASP 6.6.1, with our own scripts for the search, the relaxations and the size correction", "known_error": "As it's run here, against 18 measured levels of s and p elements on a site (13 in Si or Ge), this method was 0.08 eV off on average, or 9% of the gap (36% at worst), and mostly too high, where guessing mid-gap is 32% off. That passed our mark. The tests of the method as it's run here weren't blind: the calculation, and our rules for which values count, were refined after results on those cases had been seen, though nothing was fitted to them."}, "values": {"host_band_gap_eV": 1.48, "stable_charges": [2, 0], "further_charges_may_be_stable": true, "transition_levels": [{"charges": "+2/0", "above_valence_band_eV": 1.15, "below_conduction_band_eV": 0.34}]}}, "DD-RSH-CAM": {"method": {"name": "DD-RSH-CAM supercell at one k-point, with the atoms relaxed from where r²SCAN left them after a search in PBEsol, and corrected for its size, with r²SCAN's changes of energy in a larger supercell of 128 atoms at four k-points", "program": "Our DFT code, after the semilocal runs in VASP 6.6.1, with our own scripts for the search, the relaxations and the size correction", "known_error": "As it's run here, against 16 measured levels of s and p elements on a site (13 in Si or Ge), this method was 0.10 eV off on average, or 10% of the gap (42% at worst), and mostly too high, where guessing mid-gap is 31% off. That passed our mark. It gave no value for 2 more. The tests of the method as it's run here weren't blind: the calculation, and our rules for which values count, were refined after results on those cases had been seen, though nothing was fitted to them."}, "values": {"host_band_gap_eV": 1.71, "stable_charges": [2, 0], "further_charges_may_be_stable": true, "transition_levels": [{"charges": "+2/0", "above_valence_band_eV": 1.14, "below_conduction_band_eV": 0.57}]}}}, "agreement": "The functionals r²SCAN, HSE06 and DD-RSH-CAM agree that this defect can turn positive (a donor level), and that it is stable at a charge of +2 and 0. A level counts here however deep it is, and needn't dope the crystal. Further charges may be stable in each. The one level that can be compared is (+2/0): r²SCAN, HSE06 and DD-RSH-CAM put it 74%, 78% and 67% of the way up their gaps, and differ by 11% of the gap. These results aren't independent: the hybrids start from r²SCAN's structures and spins, or from each other's, and try no other charge, and r²SCAN takes HSE06's band edges.", "formation_energy_from_the_elements_in_mid_gap": {"about": "The guest comes from its element at 0 K, and any atom that it replaces returns to its own, so no compound limits their chemical potentials. The Fermi level is in the middle of HSE06's gap, and each method has its own lowest charge there. The elements have r²SCAN's structures and magnetic orders in each method, but for weak moments and moves worth under 0.05 eV, and any change that r²SCAN found in a larger supercell is added in each. Unless it's noted otherwise, the r²SCAN and rev-vdW-DF2 values are VASP's, shifted by our DFT code's difference from it on single points in r²SCAN. The HSE06 value comes from the same code and supercells as its levels, with no dispersion forces. The rev-vdW-DF2 value comes from single points in VASP on r²SCAN's structures and spins, at each charge within 0.5 eV of the lowest in r²SCAN. HSE06's and rev-vdW-DF2's formation energies haven't been checked against measurements.", "r²SCAN": {"program": "VASP, shifted towards our DFT code", "charge": 2, "energy_eV": 0.85}, "HSE06": {"program": "our DFT code", "charge": 2, "energy_eV": 0.91, "by_charge_with_fermi_level_at_valence_band_top_eV": {"+2": -0.57, "0": 1.72}}, "rev-vdW-DF2": {"program": "VASP, shifted towards our DFT code", "charge": 2, "energy_eV": 0.66}, "agreement": {"on_the_sign": "they agree", "spread_eV": 0.25, "spread_as_percent_of_the_mean_size": 31}}, "explaining_quantities": {"about": "These are for the first supercell, and the charges that came out stable, except those whose energy is only an estimate. Each functional relaxes from the last one's structure, and stops once it's predicted to gain under 8 meV more (16 in r²SCAN, after its first step), so distances may be a few hundredths of an Å off its own minimum, or still the last one's. One k-point can split bonds that should be equal, by as much as 6% for a soft centre in a narrow gap, and so a splitting of that size doesn't show a real distortion. A guest's move off its site may be false too. Orbitals are Kohn–Sham ones at the supercell's one k-point, which misses the band edges, and count from that functional's own valence-band top with no correction for the cell's charge, so they aren't transition levels. The nearest atoms needn't all be bonded.", "host_band_edges_on_r²SCAN's_structure_with_the_mean_potentials_aligned": {"r²SCAN": {"valence_band_top_eV": 0.0, "conduction_band_bottom_eV": 1.06}, "HSE06": {"valence_band_top_eV": -0.17, "conduction_band_bottom_eV": 1.31}}, "host_static_permittivity_in_r²SCAN_principal_values": [13.1, 13.1, 13.1], "r²SCAN": {"moments_and_shares": "within VASP's atomic spheres", "nearest_atoms_of_the_replaced_atom_Å": {"Ga": [2.45, 2.46, 2.46, 2.46]}, "by_charge": {"+2": {"nearest_atoms_Å": {"Ga": [2.66, 2.72, 2.75, 2.76]}, "guest_off_its_site_Å": 0.05, "largest_move_of_a_host_atom_Å": 0.28, "the_cell's_moment_μB": 0, "highest_filled_orbital": {"eV": -0.35, "percent_on_the_guest": 1}, "lowest_empty_orbital": {"eV": 1.31, "percent_on_the_guest": 4}}, "0": {"nearest_atoms_Å": {"Ga": [2.41, 2.43, 2.95, 2.98]}, "guest_off_its_site_Å": 0.96, "largest_move_of_a_host_atom_Å": 0.73, "the_cell's_moment_μB": 0, "highest_filled_orbital": {"eV": -0.04, "percent_on_the_guest": 6}, "lowest_empty_orbital": {"eV": 1.53, "percent_on_the_guest": 0}}}}, "HSE06": {"moments_and_shares": "Hirshfeld's and Voronoi's, in our DFT code", "nearest_atoms_of_the_replaced_atom_Å": {"Ga": [2.45, 2.46, 2.46, 2.46]}, "by_charge": {"+2": {"no_atom_moved_in_this_functional": true, "nearest_atoms_Å": {"Ga": [2.66, 2.72, 2.75, 2.76]}, "guest_off_its_site_Å": 0.05, "largest_move_of_a_host_atom_Å": 0.28, "the_cell's_moment_μB": 0, "highest_filled_orbital": {"eV": -0.38, "percent_on_the_guest": 0}, "lowest_empty_orbital": {"eV": 1.71, "percent_on_the_guest": 6}}, "0": {"nearest_atoms_Å": {"Ga": [2.41, 2.42, 2.96, 2.99]}, "guest_off_its_site_Å": 0.97, "largest_move_of_a_host_atom_Å": 0.74, "the_cell's_moment_μB": 0, "highest_filled_orbital": {"eV": -0.06, "percent_on_the_guest": 4}, "lowest_empty_orbital": {"eV": 1.93, "percent_on_the_guest": 1}}}}, "DD-RSH-CAM": {"moments_and_shares": "Hirshfeld's and Voronoi's, in our DFT code", "nearest_atoms_of_the_replaced_atom_Å": {"Ga": [2.46, 2.46, 2.46, 2.46]}, "by_charge": {"+2": {"nearest_atoms_Å": {"Ga": [2.64, 2.71, 2.74, 2.75]}, "guest_off_its_site_Å": 0.05, "largest_move_of_a_host_atom_Å": 0.27, "the_cell's_moment_μB": 0, "highest_filled_orbital": {"eV": -0.37, "percent_on_the_guest": 0}, "lowest_empty_orbital": {"eV": 1.76, "percent_on_the_guest": 7}}, "0": {"nearest_atoms_Å": {"Ga": [2.4, 2.41, 2.94, 2.97]}, "guest_off_its_site_Å": 0.97, "largest_move_of_a_host_atom_Å": 0.73, "the_cell's_moment_μB": 0, "highest_filled_orbital": {"eV": -0.03, "percent_on_the_guest": 5}, "lowest_empty_orbital": {"eV": 2.02, "percent_on_the_guest": 1}}}}}, "structure": {"host": {"relaxed_in": "r²SCAN", "relaxed_by": "our DFT code", "cell": {"a": 11.34}, "sites": [["Ga", "4a", 0, 0, 0], ["Ga", "24g", 0.0002, 0.25, 0.25], ["Al", "4b", 0.5, 0.5, 0.5], ["As", "16e", 0.3751, 0.3751, 0.3751], ["As", "16e", 0.875, 0.875, 0.875]], "starting_structure": "an ordered model of a disordered alloy, made by putting other elements into a structure from the Materials Project or the Crystallography Open Database and relaxing it with the learned potential PET-OMat"}, "defect_in_r²SCAN": {"supercell_vectors_Å": [[0.0, 11.34, 0.0], [-11.34, 0.0, 0.0], [0.0, 0.0, 11.34]], "the_16_nearest_atoms_from_the_guest_by_charge_Å": {"+2": [["Ga", -1.54, -1.53, 1.55], ["Ga", 1.6, -1.53, -1.58], ["Ga", -1.55, 1.62, -1.59], ["Ga", 1.61, 1.62, 1.56], ["As", -2.82, -2.81, -0.04], ["As", 0.05, -2.81, 2.84], ["As", -2.82, 0.06, 2.84], ["As", 0.0, -2.81, -2.86], ["As", 2.87, -2.82, 0.02], ["As", -2.83, 0.01, -2.86], ["As", -2.83, 2.88, 0.02], ["As", 2.87, 0.01, 2.84], ["As", 0.0, 2.89, 2.84], ["As", 2.88, 0.07, -2.86], ["As", 0.06, 2.89, -2.86], ["As", 2.88, 2.89, -0.05]], "0": [["Ga", 1.61, -0.8, -1.61], ["Ga", -1.63, -0.77, 1.62], ["Ga", -0.95, 2.64, -0.91], ["Ga", 0.97, 2.63, 1.02], ["As", -0.03, -1.97, -2.9], ["As", 2.9, -1.98, 0.04], ["As", 0.0, -1.97, 2.93], ["As", -2.94, -1.97, -0.01], ["As", 2.61, 1.09, 2.63], ["As", -2.63, 1.09, -2.61], ["Al", 1.39, -3.34, 1.43], ["Ga", -1.43, -3.34, -1.4], ["As", 2.81, 0.95, -2.81], ["As", -2.83, 0.98, 2.83], ["Ga", 4.17, -0.38, 1.42], ["Ga", -1.43, -0.38, -4.17]]}}}, "notes": {"on all the methods": ["Charges from +2 to 0 were calculated, in a supercell of 64 atoms whose images lie 11.3 Å apart. There, at one mean-value k-point, away from Γ, VASP relaxed 47 defect structures with PBEsol, and then, with r²SCAN, the best at each charge that the defect held. A relaxation stops, often at its first step in the second functional, once it is predicted to gain under 4 meV more in the first or 8 meV in the second (16 after its first step), and that gain is counted. One that runs out of steps may have up to 50 meV left. The size correction (after Kumagai and Oba) uses a static permittivity of 13.1. Of the structures in PBEsol, 20 began from random distortions on the reported site, at charges of +2, +1 and 0, and one of these came to no usable end. Where PBEsol left other forms near the best there, the lowest few were relaxed in r²SCAN too. Last, two in PBEsol began from the best structure of a nearby charge. That stage, with its finds carried to nearby charges, lowered the first supercell's own state by 0.89 eV at 0. Since the first supercell's size can decide between close structures, two more of them, at charges of +2 and 0, were relaxed in r²SCAN in a larger one too. No clearly lower state came of that. Each of two sites of As had its own search through the charges. The numbers here are for the site As2, on which the defect costs least in PBEsol at a charge of +2.", "No run was made at a negative charge, since the search stops where PBEsol shows no level of the defect's own for more electrons, so such a state isn't ruled out.", "The levels on the other site are only for information, and are from r²SCAN's energies in the first supercell, counted from HSE06's valence-band top. On As1 it costs as much in mid-gap, and has (+2/0) at 1.22 eV.", "Only the nearest neighbours are listed, so longer bonds may be left out.", "An element's sites are numbered in the order in which the structure lists them.", "Every value leaves out spin–orbit coupling, which in r²SCAN narrows the host's gap by 0.10 eV (10%).", "The host was relaxed with its symmetry kept. On a coarser k-mesh that both codes took, VASP's gap with the supercell's PAW files differs from our DFT code's in HSE06 by −0.015 eV (−1.0%), and in DD-RSH-CAM by −0.066 eV (−3.8%). The conduction-band bottom is set by our DFT code's gap, so depths below it from VASP's cells would change by as much against VASP's own.", "DD-RSH-CAM's share of exact exchange comes from the electronic permittivity in r²SCAN, and wasn't made self-consistent. Fitted to the screening in the random-phase approximation on r²SCAN's bands, its inverse range is 1.20 Å⁻¹.", "The search can still miss a lower structure. In 91 settled defects of a random sample, twelve further random starting structures at each charge that they held lowered the least energy at some Fermi level by over 0.1 eV in 11, in r²SCAN's first supercell. The median of those falls was 0.4 eV (17% of the gap), and the largest 1.9 eV. Counting unstable charges too, 27 of 424 states fell by over 0.1 eV. This record's values include no such further random structures.", "To scale any error here, 0.1 eV is 6.7% of this crystal's gap in HSE06. The tests and other runs of ours that the methods' notes cite mostly used earlier builds of the programs."], "on r²SCAN": ["Aligned by the mean electrostatic potential, HSE06's valence-band top lies 0.17 eV below r²SCAN's, and its conduction-band bottom 0.25 eV above r²SCAN's, whose gap is 1.06 eV with the supercell's settings. Unless it is said below, a deep level stays put while those edges move, so its depth changes by that edge's shift.", "With r²SCAN, VASP also relaxed the states that are stable or nearly so in a larger supercell, of 128 atoms whose images lie 16.0 Å apart, and corrected them likewise. That changed their energies by +0.04 eV at +2, +0.08 eV at +1 and +0.03 eV at 0. In that cell they and the perfect crystal were last relaxed with four k-points in place of one, which by itself changed their energies by up to 0.03 eV, except that a state with a trapped or a widely spread carrier kept one, and takes that change from a state without it. The results include those changes, while the structures are the first cell's. Any other charge takes the change of the nearest one that was repeated. Counting from the valence-band top, the first cell alone gave (+2/0) at 1.10 eV.", "The level (+2/0) takes more than one electron at once (negative U), and there the charge +1 lies 0.37 eV higher by a hydrogen-like estimate.", "At a charge of +2, it has 4 Ga at 2.66 to 2.76 Å, where As had 4 Ga at 2.46 Å. At a charge of 0, it has 2 Ga at 2.42 Å, where As had 4 Ga at 2.46 Å (of which 2 Ga are now 2.95 to 2.98 Å away), and lies 1.0 Å off the site, and 2 Ga atoms have moved 0.6 to 0.7 Å off their sites.", "These energies put the crystal 2 meV per atom above its competing phases of other formulas, which is within the functional's error, so it is taken as level with them, which narrows the chemical potentials' range or fixes them.", "Cl₂ is taken as no richer than at 1000 K and 1 bar, and all else is at 0 K.", "The chemical potentials rest on energies at 0 K in r²SCAN, by our DFT code, of the elements, the host and any competing phases, each relaxed within its symmetry and searched for lower magnetic states in small cells. Those phases were picked from lists of known and predicted crystals by earlier calculations and learned potentials' estimates, so one may have been missed. Unmeasured cells that seem to be only the host with a little of the guest weren't counted."], "on HSE06": ["Our DFT code then relaxed the perfect cell and three of the defect's structures in HSE06, on the same lattice. The perfect cell's atoms hardly moved. The valence-band top and the gap of 1.48 eV are HSE06's by our DFT code for the crystal's own cell, whose atoms were relaxed likewise, but on a k-mesh and with its symmetry kept. That hardly changed the gap.", "At each structure's end our DFT code searched for a lower electronic state, with the net spin free. The atoms were held in that search, so it can miss a state that is lower only once they have moved. For the states that count it found none more than 0.03 eV lower.", "With r²SCAN, VASP also relaxed the states that are stable or nearly so in a larger supercell, of 128 atoms whose images lie 16.0 Å apart, and corrected them likewise. That changed their energies by +0.04 eV at +2, +0.08 eV at +1 and +0.03 eV at 0. In that cell they and the perfect crystal were last relaxed with four k-points in place of one, which by itself changed their energies by up to 0.03 eV, except that a state with a trapped or a widely spread carrier kept one, and takes that change from a state without it. HSE06 wasn't run in that cell, and its energies at those charges are given the same changes. Any other charge takes the change of the nearest one that was repeated.", "As the Fermi level rises through the gap, the defect's charge goes from +2 to 0. (+2/0) lies 1.15 eV above the valence-band top and 0.34 eV below the conduction-band bottom. It takes more than one electron at once (negative U), and there the charge +1 lies 0.19 eV higher. No negative state was found to be stable in the gap.", "Counting from the valence-band top, the study from r²SCAN's energies, in the same gap, has (+2/0) at 1.09 eV.", "At a charge of +2, it has 4 Ga at 2.66 to 2.76 Å, where As had 4 Ga at 2.46 Å. At a charge of 0, it has 2 Ga at 2.41 Å, where As had 4 Ga at 2.46 Å (of which 2 Ga are now 2.96 to 2.99 Å away), and lies 1.0 Å off the site, and 2 Ga atoms have moved 0.7 Å off their sites.", "The defect's own relaxation in HSE06 gained 0.00 eV at +2, 0.00 eV at +1 and 0.01 eV at 0.", "The following capture's numbers are only for information, and aren't settled, since one of its two states isn't counted as stable. At a charge of 0 the defect can capture a hole from the valence-band top, which frees 0.96 eV. The atoms then move, by 13.4 amu^½ Å in mass-weighted distance, and give 1.08 eV to phonons, which is more than that, so it gives off no light. By the forces that set off that motion, the phonons' mean energy is 9 meV, and so the Huang–Rhys factor is 124. The two states' parabolas cross 0.00 eV up, which is the classical barrier to capture without light. Any error in HSE06's gap passes into these energies. This capture is at the level (+1/0), 0.96 eV above the valence-band top and 0.52 eV below the conduction-band bottom. That isn't among the levels above, since the state at a charge of +1 misses being stable by 0.19 eV where it comes nearest. In that state, with one unpaired electron and 36% of the atoms' spin on three Ga and one Cl, it has 4 Ga at 2.62 to 2.72 Å, where As had 4 Ga at 2.46 Å."], "on DD-RSH-CAM": ["Our DFT code then relaxed the perfect cell and three of the defect's structures in DD-RSH-CAM, on the same lattice. The perfect cell's atoms moved by up to 0.01 Å, which gained 0.00 eV, and the defect's structures were given the same moves beforehand. The valence-band top and the gap of 1.71 eV are DD-RSH-CAM's by our DFT code for the crystal's own cell, whose atoms were relaxed likewise, but on a k-mesh and with its symmetry kept. That hardly changed the gap. DD-RSH-CAM's share of exact exchange falls from 100% at short range to 9% at long range, which is the inverse of the crystal's electronic permittivity, and is half way between at 0.4 Å.", "At each structure's end our DFT code searched for a lower electronic state, with the net spin free. The atoms were held in that search, so it can miss a state that is lower only once they have moved. For the states that count it found none more than 0.03 eV lower.", "With r²SCAN, VASP also relaxed the states that are stable or nearly so in a larger supercell, of 128 atoms whose images lie 16.0 Å apart, and corrected them likewise. That changed their energies by +0.04 eV at +2, +0.08 eV at +1 and +0.03 eV at 0. In that cell they and the perfect crystal were last relaxed with four k-points in place of one, which by itself changed their energies by up to 0.03 eV, except that a state with a trapped or a widely spread carrier kept one, and takes that change from a state without it. DD-RSH-CAM wasn't run in that cell, and its energies at those charges are given the same changes. Any other charge takes the change of the nearest one that was repeated.", "As the Fermi level rises through the gap, the defect's charge goes from +2 to 0. (+2/0) lies 1.14 eV above the valence-band top and 0.57 eV below the conduction-band bottom. It takes more than one electron at once (negative U), and there the charge +1 lies 0.20 eV higher. No negative state was found to be stable in the gap.", "Counting from the valence-band top, the study from r²SCAN's energies, in HSE06's gap of 1.5 eV, has (+2/0) at 1.09 eV. That puts (+2/0) 0.39 eV below HSE06's conduction-band bottom.", "At a charge of +2, it has 4 Ga at 2.64 to 2.75 Å, where As had 4 Ga at 2.46 Å. At a charge of 0, it has 2 Ga at 2.41 Å, where As had 4 Ga at 2.46 Å (of which 2 Ga are now 2.94 to 2.97 Å away), and lies 1.0 Å off the site, and 2 Ga atoms have moved 0.7 Å off their sites.", "The defect's own relaxation in DD-RSH-CAM gained 0.01 eV at +2, 0.01 eV at +1 and 0.02 eV at 0.", "The following capture's numbers are only for information, and aren't settled, since one of its two states isn't counted as stable. At a charge of 0 the defect can capture a hole from the valence-band top, which frees 0.94 eV. The atoms then move, by 13.3 amu^½ Å in mass-weighted distance, and give 0.99 eV to phonons, which is more than that, so it gives off no light. By the forces that set off that motion, the phonons' mean energy is 9 meV, and so the Huang–Rhys factor is 111. The two states' parabolas cross 0.00 eV up, which is the classical barrier to capture without light. Any error in DD-RSH-CAM's gap passes into these energies. This capture is at the level (+1/0), 0.94 eV above the valence-band top and 0.77 eV below the conduction-band bottom. That isn't among the levels above, since the state at a charge of +1 misses being stable by 0.20 eV where it comes nearest. In that state, with one unpaired electron and 37% of the atoms' spin on three Ga and one Cl, it has 4 Ga at 2.60 to 2.70 Å, where As had 4 Ga at 2.46 Å."]}, "run_times": ["HSE06 single point, with a search for lower states, in our DFT code, 2 runs (64 atoms): 446 to 649 s each on 8 vCPUs (AMD EPYC, Intel Xeon).", "HSE06 relaxation, with a search for lower states, in our DFT code, 4 runs (64 atoms): 321 to 737 s each on 8 vCPUs (AMD EPYC, Intel Xeon).", "HSE06 band edges of the host in our DFT code, 2 runs (16 atoms): 48 to 56 s each on 16 vCPUs (Intel Xeon).", "HSE06 relaxation of the host's own cell in our DFT code (16 atoms): 37 s on 16 vCPUs (Intel Xeon).", "DD-RSH-CAM single point, with a search for lower states, in our DFT code, 2 runs (64 atoms): 652 to 719 s each on 8 vCPUs (Intel Xeon).", "DD-RSH-CAM relaxation, with a search for lower states, in our DFT code, 4 runs (64 atoms): 286 to 1,795 s each on 8 vCPUs (AMD EPYC, Intel Xeon).", "DD-RSH-CAM band edges of the host in our DFT code, 2 runs (16 atoms): 64 to 87 s each on 16 vCPUs (AMD EPYC, Intel Xeon).", "DD-RSH-CAM relaxation of the host's own cell in our DFT code (16 atoms): 61 s on 8 vCPUs (AMD EPYC).", "HSE06 single point of a reference in our DFT code, 2 runs (2 atoms): 5 to 54 s each on 8 vCPUs (AMD EPYC).", "r²SCAN single point, with a search for lower states, in our DFT code, 3 runs (64 atoms): 45 to 67 s each on 8 vCPUs (AMD EPYC, Intel Xeon).", "r²SCAN single point of a reference in our DFT code, 2 runs (2 atoms): 3 to 5 s each on 8 vCPUs (AMD EPYC)."]}